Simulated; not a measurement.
{"formula": "HgInAsSe", "space_group": "R3m", "property": "shifts of the vibrations at Γ with pressure", "method": {"name": "harmonic modes at Γ, from force constants by displacements in r²SCAN+rVV10, in cells with 2% less and more volume, with the shape and atoms relaxed", "program": "The DFT code, with our own scripts for the modes and their slopes", "known_error": "In our only test on a metal, Sb, the slope was nearly twice the measured one, while in 14 insulators without moments, half of 62 measured slopes, all under 10 cm⁻¹ per GPa, were met within 0.4."}, "notes": ["A Grüneisen parameter is −d ln ν/d ln V, and a slope is that times the frequency over the bulk modulus, both at zero pressure and 0 K.", "Under 50 cm⁻¹ neither a Grüneisen parameter nor a slope counts as a value, since a small error in the forces can change them much.", "In our tests, two codes' Grüneisen parameters differed by up to 0.15 for lines above 170 cm⁻¹, and mostly by up to 0.4 for those from 90 to 150, and none under 90 was compared. For a line near 90 cm⁻¹ that pressure softens fast, they were −5.9 and −4.4.", "In our tests on 20 non-magnetic metals in r²SCAN, 1.5 times the k-points along each axis changed the highest line's Grüneisen parameter by 3% or less in 18, and by 10 and 14% in the other two.", "The k-points can move a metal's low modes far: in our tests a denser mesh raised one by half in one metal, and made a large imaginary one real in another.", "The values leave out spin–orbit coupling."], "caution": "Some of these results are doubtful; see the notes after them.", "structure": {"cell": {"a": 4.311, "c": 21.274}, "sites": [["Hg", "3a", 0, 0, 0], ["In", "3a", 0, 0, 0.4926], ["As", "3a", 0, 0, 0.1207], ["Se", "3a", 0, 0, 0.6159]], "relaxed_in": "r²SCAN+rVV10", "starting_structure": "a calculated one, made by putting other elements into a structure from the Materials Project or the Crystallography Open Database and relaxing it with the learned potential PET-OMat"}, "values": {"highest_mode_slope_cm-1_per_GPa": 5.8, "highest_mode_gruneisen_parameter": 1.48, "least_gruneisen_parameter_of_modes_from_50_cm-1": 1.1, "modes": [{"frequency_cm-1": 24, "symmetry": "E", "allowed_in": "Raman and infrared", "gruneisen_parameter": null, "slope_cm-1_per_GPa": null, "kinetic_energy_and_motion": "Hg 38%, In 36%, As 22%"}, {"frequency_cm-1": 112, "symmetry": "A1", "allowed_in": "Raman and infrared", "gruneisen_parameter": 1.1, "slope_cm-1_per_GPa": 2.2, "kinetic_energy_and_motion": "Hg 49%, In 29%, Se 22%"}, {"frequency_cm-1": 121, "symmetry": "E", "allowed_in": "Raman and infrared", "gruneisen_parameter": 2.3, "slope_cm-1_per_GPa": 5.0, "kinetic_energy_and_motion": "Se 79%, Hg 19%"}, {"frequency_cm-1": 190, "symmetry": "A1", "allowed_in": "Raman and infrared", "gruneisen_parameter": 1.38, "slope_cm-1_per_GPa": 4.7, "kinetic_energy_and_motion": "In 45%, Se 38%, As 16%"}, {"frequency_cm-1": 204, "symmetry": "A1", "allowed_in": "Raman and infrared", "gruneisen_parameter": 1.33, "slope_cm-1_per_GPa": 4.8, "kinetic_energy_and_motion": "As 68%, Se 24%; stretches Hg–As"}, {"frequency_cm-1": 221, "symmetry": "E", "allowed_in": "Raman and infrared", "gruneisen_parameter": 1.48, "slope_cm-1_per_GPa": 5.8, "kinetic_energy_and_motion": "As 62%, In 38%; stretches In–As"}], "bulk_modulus_GPa": 56, "percent_change_of_axes_for_1_percent_of_volume": {"a": 0.36, "c": 0.28}}, "ground_state": {"method": "r²SCAN+rVV10", "program": "dft", "energy_above_hull_meV_per_atom": 24, "magnetic_order": "none"}, "notes_on_the_results": {"notes": ["If it's really a metal, free electrons largely hide the infrared lines.", "A separate calculation of its harmonic spectrum, by frozen waves, found no imaginary mode at its own wavevectors.", "The remaining notes are on the crystal's structure and ground state.", "The ground state's bands, in r²SCAN+rVV10, touch or overlap only slightly, and that functional can close a real gap."]}, "run_times": {"this_property": ["r²SCAN+rVV10 relaxation in a fixed cell, 5 runs (4 atoms, 2,048 k-points): from 17 s (1 step) to 30 s (4 steps) on 16 vCPUs (Intel Xeon), summing to 1.8 min.", "r²SCAN+rVV10 finite-difference Γ-point phonons with their ground state, 3 runs (4 atoms, 2,048 k-points): 3.8 to 4.1 min each on 16 vCPUs (Intel Xeon), summing to 12 min.", "Together these used 3.7 vCPU-hours."]}}